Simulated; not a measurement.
{"formula": "Nb2Te", "space_group": "P4/nmm", "property": "band gap", "method": {"name": "HSE06, without phonons or spin–orbit coupling", "program": "our DFT code", "known_error": "In our tests HSE06 closed several narrow gaps, of up to 0.3 eV, and an optical one of 0.75 eV. A zero can also be false where the real crystal has a lower symmetry."}, "notes": ["The calculation keeps the crystal's symmetry, so it could miss a gap that needs orbitals or charges to order, or atoms to pair."], "structure": {"origin_choice": 2, "cell": {"a": 3.48, "c": 10.699}, "sites": [["Nb", "2c", 0.25, 0.25, 0.0704], ["Nb", "2c", 0.25, 0.25, 0.7825], ["Te", "2c", 0.25, 0.25, 0.3528]], "relaxed_in": "r²SCAN+rVV10", "starting_structure": "a calculated one, made by putting other elements into a structure from the Materials Project or the Crystallography Open Database and relaxing it with the learned potential PET-OMat"}, "values": {"band_gap_eV": 0.0, "band_gap_with_spin_orbit_eV": null}, "ground_state": {"method": "r²SCAN+rVV10", "program": "our DFT code", "energy_above_hull_meV_per_atom": 3, "band_gap_eV": 0.0, "band_gap_with_spin_orbit_eV": 0.0, "magnetic_order": "none"}, "notes_on_the_results": {"notes": ["HSE06 with spin–orbit coupling wasn't run, since so plain a metal would have no gap with it either.", "The remaining notes are on the crystal's structure and ground state.", "An estimate puts this formula's other structure higher. It rests on a stored DFT result in VASP's r²SCAN+rVV10, shifted by a fit to the scale of our DFT code's r²SCAN+rVV10. Only the shift depends on a structure that a learned potential relaxed."]}, "run_times": {"this_property": ["Our DFT code, HSE06 single point with band energies (6 atoms, 128 k-points, bands at 8 k-points): 53 s on 16 vCPUs (AMD EPYC).", "Our DFT code, HSE06 single point (6 atoms, 128 k-points): 24 s on 16 vCPUs (AMD EPYC).", "Together these used 21 vCPU-minutes."]}}